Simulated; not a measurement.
{"conductor": "Cu (fcc)", "boundary": "Σ3 (112)[1-10] symmetric tilt boundary", "disorientation_deg": 60.0, "guest": "F", "series": ["The resistance that guests add to the Σ3 (112)[1-10] symmetric tilt boundary of Cu (fcc)", "The resistance that F adds to conductors' grain boundaries"], "method": "Landauer transmission at zero bias between two semi-infinite perfect crystals, from plane-wave PAW DFT in our DFT code, in r²SCAN, PBEsol and LAK (the meta-GGA of Lebeda, Aschebrock and Kümmel), all on one structure. The junction's potential comes from a slab of 79 atoms, with about 15 Å or more of each crystal, k-points that span 38 Å or more, a Gaussian smearing of 0.1 eV and no search for lower electronic states. Each crystal's potential comes from a bulk run of its own. The plane waves fade out smoothly around 570 eV in r²SCAN, 510 eV in PBEsol and 570 eV in LAK. The conductance per area, G, is averaged over the electrons' energies at 300 K, with the atoms at rest, and is summed over 511 inequivalent k-points in r²SCAN, which the program refined. With G₁ and G₂ the perfect crystals' ballistic conductances, the specific resistance is 1/G − (1/G₁ + 1/G₂)/2, a formula that takes the arriving electrons' directions to be randomised. 1 fΩ m² is 10⁻¹⁵ Ω m². Those sizes and methods are of the cell with 6.39 guests per nm². The clean boundary has the same cutoffs, in its own repeat.", "structure_found_by": "The clean boundary is flat, ordered and at 0 K. 1,000 trials on interatomic potentials, ranked by the learned potential PET-MAD, proposed its forms. r²SCAN relaxed the best in a periodic bicrystal, whose boundaries are about 21 Å apart, and this is the lowest that ended soundly, or the simplest that ties with it. It was then set between two perfect crystals at r²SCAN's lattice, which were held at the offset of that bicrystal's grains, and r²SCAN relaxed the 27 Å between them again, in a slab with about 7 Å or more of each. At 1.6 guests per nm², a learned potential proposed the guest's sites, r²SCAN relaxed 9 of them, and the lowest sound one was taken. Each denser cell starts from that site in a smaller repeat, with no new search, so it needn't be the lowest form at its coverage, and whether it would form wasn't calculated. Every cell was relaxed as a bicrystal with guests at one of its two boundaries, whose grains could part and slide, and then between perfect crystals as the clean one was. The guests are an ordered array, and not a random one. The dilute guest had no moment over 0.1 μB, so no cell has spin.", "tests": "On 15 ordered grain boundaries in 11 conductors, 25 Å of each crystal in the slab changed the resistance by at most 0.5%. Relaxing a region about 10 Å thicker around each of those boundaries changed its resistance by at most 2%. As a second code, SIESTA with TBtrans repeated 200 of our smaller ordered boundaries in PBEsol, on the same structures and by the same formula. Of those, 95 had a guest, and 183 were drawn at random. It gave no result on 2 more. Our DFT code's whole resistance differed from SIESTA's by a median 1.3%, and by at most 20%. In seven null tests, in which the guest was the host's own atom in a shaken supercell, the resistance came within 1.5% of the clean boundary's, and our margin for a real change is twice that. Without the refined run, what the guests add in the main method moved by a median 0.2% of the clean boundary's resistance, and by at most 3%, in 51 cells of 19 cases. A null test at copper's coherent twin was then 3.6% off, so without that run the margin is 7% at a boundary that reflects under a tenth.", "lab_check": "We found no usable measurement of what a known amount of an impurity adds to a boundary's resistance. On elemental metals' clean boundaries this method missed its lab check, as in earlier studies, since real polycrystals resisted up to several times as much.", "the_dilute_site": {"about": "In r²SCAN, PBEsol and RPBE, on r²SCAN's structures, scaled to each method's lattice, at a fixed length and at 0 K. A negative energy favours the boundary over the guest's lowest site in the bulk. In 20 tests, twice the area moved such an energy by about 0.04 eV on average (3 to 6% of the mean size), and by 0.2 eV at most. The lab check above isn't of these energies.", "sort": "in place of Cu", "distance_from_the_boundary's_plane_A": 0.47, "segregation_energy_eV": {"r²SCAN": -0.47, "PBEsol": -0.41, "RPBE": -0.39}}, "by_coverage": [{"guests_per_nm2": 1.6, "guests'_spacing_along_their_rows_and_between_those_A": [8.0, 7.8], "doubts": ["Some of these results are doubtful; see the notes after them."], "results": {"r²SCAN": {"specific_resistance_fOhm_m2": 0.259, "conductance_per_fOhm_m2": 0.8721, "perfect_crystal's_ballistic_conductance_per_fOhm_m2": 1.13, "percent_of_channels_reflected": 22.6, "program's_estimate_of_the_k_sum's_error_in_the_conductance_percent": 0.4}, "PBEsol": {"specific_resistance_fOhm_m2": 0.253, "conductance_per_fOhm_m2": 0.8771, "perfect_crystal's_ballistic_conductance_per_fOhm_m2": 1.13, "percent_of_channels_reflected": 22.2, "program's_estimate_of_the_k_sum's_error_in_the_conductance_percent": 0.4}, "LAK": {"specific_resistance_fOhm_m2": 0.267, "conductance_per_fOhm_m2": 0.8651, "perfect_crystal's_ballistic_conductance_per_fOhm_m2": 1.12, "percent_of_channels_reflected": 23.1, "program's_estimate_of_the_k_sum's_error_in_the_conductance_percent": 0.4}}, "clean_boundary's_specific_resistance_fOhm_m2": {"r²SCAN": 0.105, "PBEsol": 0.104, "LAK": 0.109}, "added_resistance_fOhm_m2": {"r²SCAN": 0.154, "PBEsol": 0.149, "LAK": 0.158}, "added_as_percent_of_the_clean": {"r²SCAN": 147, "PBEsol": 143, "LAK": 145}, "agreement": "All 3 methods with a value have it raise the resistance, by 143% to 147%.", "in_r²SCAN": {"guest's_neighbours_within_1.25_times_its_shortest_bonds_A": {"Cu": [2.15, 2.15, 2.24, 2.4, 2.64, 2.64]}, "widening_over_the_clean_boundary_A": 0.07, "grains'_slide_from_the_start_A": 0.18, "largest_change_in_a_distance_under_3.5_A_from_the_start_A": 0.28, "guest's_Bader_charge_e": -0.77}, "notes_on_the_results": {"doubts": ["In r²SCAN and PBEsol and LAK this cell or the clean one lacks the second, refined self-consistent run, so their difference is less sure."]}}, {"guests_per_nm2": 3.19, "guests'_spacing_along_their_rows_and_between_those_A": [5.1, 6.2], "doubts": ["Some of these results are doubtful; see the notes after them."], "results": {"r²SCAN": {"specific_resistance_fOhm_m2": 0.512, "conductance_per_fOhm_m2": 0.7147, "perfect_crystal's_ballistic_conductance_per_fOhm_m2": 1.13, "percent_of_channels_reflected": 36.6, "program's_estimate_of_the_k_sum's_error_in_the_conductance_percent": 0.5}, "PBEsol": {"specific_resistance_fOhm_m2": 0.492, "conductance_per_fOhm_m2": 0.7257, "perfect_crystal's_ballistic_conductance_per_fOhm_m2": 1.13, "percent_of_channels_reflected": 35.7, "program's_estimate_of_the_k_sum's_error_in_the_conductance_percent": 0.5}, "LAK": {"specific_resistance_fOhm_m2": 0.527, "conductance_per_fOhm_m2": 0.7066, "perfect_crystal's_ballistic_conductance_per_fOhm_m2": 1.13, "percent_of_channels_reflected": 37.2, "program's_estimate_of_the_k_sum's_error_in_the_conductance_percent": 0.5}}, "clean_boundary's_specific_resistance_fOhm_m2": {"r²SCAN": 0.105, "PBEsol": 0.104, "LAK": 0.109}, "added_resistance_fOhm_m2": {"r²SCAN": 0.407, "PBEsol": 0.388, "LAK": 0.418}, "added_as_percent_of_the_clean": {"r²SCAN": 388, "PBEsol": 373, "LAK": 383}, "agreement": "All 3 methods with a value have it raise the resistance, by 373% to 388%.", "in_r²SCAN": {"guest's_neighbours_within_1.25_times_its_shortest_bonds_A": {"Cu": [2.12, 2.13, 2.13, 2.65, 2.65]}, "widening_over_the_clean_boundary_A": 0.15, "grains'_slide_from_the_start_A": 0.08, "largest_change_in_a_distance_under_3.5_A_from_the_start_A": 0.79, "guest's_Bader_charge_e": -0.76}, "notes_on_the_results": {"doubts": ["From its start at the searched site the grains slid by 0.1 Å, and neighbours' distances changed by up to 0.8 Å. So the boundary has changed its form, and the added resistance includes that.", "In r²SCAN and PBEsol and LAK this cell or the clean one lacks the second, refined self-consistent run, so their difference is less sure."]}}, {"guests_per_nm2": 6.39, "guests'_spacing_along_their_rows_and_between_those_A": [2.5, 6.2], "doubts": ["Some of these results are doubtful; see the notes after them."], "results": {"r²SCAN": {"specific_resistance_fOhm_m2": 0.96, "conductance_per_fOhm_m2": 0.5417, "perfect_crystal's_ballistic_conductance_per_fOhm_m2": 1.13, "percent_of_channels_reflected": 52.0, "program's_estimate_of_the_k_sum's_error_in_the_conductance_percent": 0.4}, "PBEsol": {"specific_resistance_fOhm_m2": 0.917, "conductance_per_fOhm_m2": 0.5549, "perfect_crystal's_ballistic_conductance_per_fOhm_m2": 1.13, "percent_of_channels_reflected": 50.9, "program's_estimate_of_the_k_sum's_error_in_the_conductance_percent": 0.4}, "LAK": {"specific_resistance_fOhm_m2": 0.982, "conductance_per_fOhm_m2": 0.5345, "perfect_crystal's_ballistic_conductance_per_fOhm_m2": 1.13, "percent_of_channels_reflected": 52.5, "program's_estimate_of_the_k_sum's_error_in_the_conductance_percent": 0.5}}, "clean_boundary's_specific_resistance_fOhm_m2": {"r²SCAN": 0.105, "PBEsol": 0.104, "LAK": 0.109}, "added_resistance_fOhm_m2": {"r²SCAN": 0.855, "PBEsol": 0.813, "LAK": 0.873}, "added_as_percent_of_the_clean": {"r²SCAN": 814, "PBEsol": 781, "LAK": 800}, "agreement": "All 3 methods with a value have it raise the resistance, by 781% to 814%.", "in_r²SCAN": {"guest's_neighbours_within_1.25_times_its_shortest_bonds_A": {"Cu": [2.0, 2.0, 2.06]}, "widening_over_the_clean_boundary_A": 0.08, "grains'_slide_from_the_start_A": 0.63, "largest_change_in_a_distance_under_3.5_A_from_the_start_A": 1.43, "guest's_Bader_charge_e": -0.74}, "notes_on_the_results": {"doubts": ["From its start at the searched site the grains slid by 0.6 Å, and neighbours' distances changed by up to 1.4 Å. So the boundary has changed its form, and the added resistance includes that.", "In r²SCAN and PBEsol and LAK this cell or the clean one lacks the second, refined self-consistent run, so their difference is less sure."]}}], "the_boundary": {"about": "In r²SCAN, for the clean boundary in the periodic bicrystal. A bond joins atoms within 3.05 Å. An atom is disturbed if its neighbours lie, as a root mean square, over a tenth of the shortest bond from their places in either grain.", "lattice_constants_A": [3.576, 3.576, 3.576], "energy_J_m2": 0.663, "excess_volume_A3_per_A2": 0.1, "repeat's_area_A2": 15.7, "the_boundary's_plane_is": "no mirror or glide plane", "disturbed_atoms_per_nm2": 57.5, "net_bonds_missing_per_nm2": 6.4, "shortest_distances_A": {"bicrystal": {"Cu–Cu": 2.41}, "bulk": {"Cu–Cu": 2.53}}}, "structure_at_6.39_guests_per_nm2": {"guest's_place_among_the_atoms_between_counted_from_0": 18, "repeat_in_the_plane_A": [[2.5284, 0.0, 0.0], [0.0, 6.1932, 0.0]], "lower_crystal": {"fills_the_heights_below_A": 7.461, "vectors_A": [[-2.5284, 0.0, 0.0], [0.0, -6.1932, 0.0], [1.2642, -2.0644, 0.7299]], "atoms_A": [["Cu", -0.022, 2.607, 10.746]]}, "atoms_between_A": [["Cu", 2.506, 4.676, 7.826], ["Cu", 1.242, 2.616, 8.554], ["Cu", 2.506, 0.555, 9.28], ["Cu", 1.241, 4.685, 10.014], ["Cu", 2.506, 2.623, 10.741], ["Cu", 1.241, 0.56, 11.465], ["Cu", 2.505, 4.693, 12.201], ["Cu", 1.241, 2.632, 12.93], ["Cu", 2.505, 0.573, 13.651], ["Cu", 1.241, 4.702, 14.387], ["Cu", 2.505, 2.64, 15.122], ["Cu", 1.24, 0.576, 15.835], ["Cu", 2.505, 4.704, 16.573], ["Cu", 1.241, 2.637, 17.318], ["Cu", 2.505, 0.566, 18.03], ["Cu", 1.241, 4.696, 18.752], ["Cu", 2.505, 2.6, 19.466], ["Cu", 1.24, 0.516, 20.179], ["F", 2.505, 3.357, 21.314], ["Cu", 2.504, 5.297, 21.778], ["Cu", 1.24, 1.02, 22.625], ["Cu", 2.504, 3.083, 23.354], ["Cu", 1.24, 5.165, 24.034], ["Cu", 2.504, 1.054, 24.793], ["Cu", 1.24, 3.126, 25.506], ["Cu", 2.504, 5.195, 26.236], ["Cu", 1.24, 1.058, 26.978], ["Cu", 2.504, 3.125, 27.693], ["Cu", 1.239, 5.186, 28.43], ["Cu", 2.504, 1.058, 29.162], ["Cu", 1.239, 3.12, 29.886], ["Cu", 2.503, 5.182, 30.616], ["Cu", 1.239, 1.052, 31.349], ["Cu", 2.503, 3.116, 32.073], ["Cu", 1.238, 5.178, 32.805], ["Cu", 2.502, 1.049, 33.534], ["Cu", 1.238, 3.11, 34.262]], "upper_crystal": {"fills_the_heights_above_A": 34.626, "vectors_A": [[2.5284, 0.0, 0.0], [0.0, 6.1932, 0.0], [-1.2642, 2.0644, 0.7299]], "atoms_A": [["Cu", -0.027, 3.108, 32.072]]}}, "run_times": ["r²SCAN relaxation between two leads, in our DFT code (57 atoms): 13 s on one H200.", "r²SCAN relaxation of a bicrystal and its third vector, in our DFT code, 4 runs (116 to 232 atoms): 141 to 1,845 s each on 32 vCPUs (AMD EPYC 9755).", "r²SCAN relaxation between two leads, in our DFT code, 3 runs (57 to 228 atoms): 14 to 75 s each on one H100.", "r²SCAN transmission in our DFT code, 4 runs (79 to 316 atoms): 42 to 629 s each on one H100.", "PBEsol transmission in our DFT code, 4 runs (79 to 316 atoms): 38 to 324 s each on one H100.", "LAK transmission in our DFT code, 3 runs (79 to 316 atoms): 43 to 679 s each on one H100.", "LAK transmission in our DFT code (79 atoms): 373 s on 32 vCPUs (AMD EPYC).", "r²SCAN relaxation of a bicrystal and its third vector, in our DFT code, 2 runs (58 atoms): 337 to 606 s each on 16 vCPUs (Intel Xeon)."]}